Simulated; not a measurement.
{"formula": "Zn2In2S5", "space_group": "R3m", "property": "the gap and the moments in HISS, a hybrid with two range separations", "method": {"name": "a middle-range hybrid, starting from the crystal as relaxed in r²SCAN+rVV10", "program": "dft", "run_in": "HISS", "in_general": "HISS has exact exchange only at middle range (Lucero et al., 2012). Spin–orbit coupling and zero-point motion are left out. Allowing for those, in our tests it usually beat HSE06 in main-group semiconductors above 1.5 eV (tetrahedral ones mostly within 0.3), copper and silver halides, and wide-gap ionic crystals, though there it stays too narrow. Narrower gaps were too wide, and transition-metal oxides' by up to 3 eV. The DFT code gives the levels and the moments, and our own scripts find the band edges among them.", "caveats": ["The authors of HISS fitted its three parameters partly to the band gaps of a small set of solids, and this crystal may have been among them."]}, "notes": ["The DFT code calculated the crystal as relaxed in r²SCAN+rVV10, with no atom moved, in HISS, which has exact exchange only at middle range, on PBE: at most 36%, where two electrons are 0.8 Å apart, and none where they meet or are far apart."], "structure": {"cell": {"a": 3.864, "c": 45.492}, "sites": [["Zn", "3a", 0, 0, 0], ["Zn", "3a", 0, 0, 0.1691], ["In", "3a", 0, 0, 0.407], ["In", "3a", 0, 0, 0.585], ["S", "3a", 0, 0, 0.0961], ["S", "3a", 0, 0, 0.2233], ["S", "3a", 0, 0, 0.3522], ["S", "3a", 0, 0, 0.4886], ["S", "3a", 0, 0, 0.951]], "relaxed_in": "r²SCAN+rVV10", "starting_structure": "a calculated one from the Materials Project"}, "values": {"band_gap_by_HISS_in_eV": 1.19, "excess_of_the_least_direct_gap_over_the_band_gap_by_HISS_in_eV": 0}, "notes_on_the_results": {"notes": ["Band gap (HISS): 1.19 eV, direct, at Γ. The valence bands are as high at the zone-boundary point k = (0, 0, 1.5), to within 0.01 eV. r²SCAN+rVV10's own gap is 0.37 eV, and direct. Here k is in the reciprocal axes of the conventional cell."]}, "run_times": {"this_calculation": ["HISS single point with band energies (9 atoms, 100 k-points, bands at 1 k-point): 63 s on 16 vCPUs (AMD EPYC)."]}}